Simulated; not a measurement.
{"subject": "A step of wet etching: the Hf–O bond of HfF₃–OHf(OH)₃, attacked in water by HF₂⁻, with 3 further water molecules", "context": "The cluster is a free molecule that stands for one site of HfO₂, with no lattice to hold it. A metal starts with at most four neighbours here, fewer than it has in many solids, and so may react far more easily than its film. Its levels include its uptake of water, which is taken to be fast, so they aren't like for like with a nonmetal's. It can take up only the case's own few waters, which it shares with any second metal, so it may still have too few. The etchant is met in buffered and dilute HF. Clusters and etchants are crossed systematically, so this needn't be a workable etch, and one step's rate isn't a film's etch rate.", "cluster_smiles": "[OH][Hf]([OH])([OH])[O:2][Hf:1]([F])([F])[F]", "etchant_smiles": "[F-:3].F", "numbered_atoms": "1 is the centre, 2 leaves it, and 3 or an atom like it attacks. Protons on N, O, S and halogens are free to move, so the names are of the starting forms.", "total_charge": -1, "method": {"search": "A learned potential (OrbMol-v2), with a correction for the solvent that we fitted to DFT, searched at random for the complexes, intermediates and saddles, with protons passing directly or by way of the other molecules. It kept only paths on which the named etchant breaks the named bond, though a water may bind the centre too, and which leave the cluster's other bonds whole. So an attack by another of the molecules, on another bond or on a capping group may be faster. It also left out structures with a further bridge to a metal, which can be much lower. Most of that search ran on a quicker network that we taught to copy the potential, which then refined the lowest. A second search tried more of the waters on each metal, and other ways of sharing them and their protons, at the minima and saddles of the likelier paths, and a third did so again at those that then seemed to decide the barrier. DFT converged those that seemed clearly lower, and ωB97M-V chose among them. B3LYP-D4 binds each of a metal's ligands about 10 kJ/mol more weakly than ωB97M-V. That, and its liking for H₃O⁺, were then allowed for in choosing those forms, the paths and the side wells. All structures are closed shells, so no path by way of radicals, or of the solid's own electrons and holes, was searched.", "structures_and_vibrations": "B3LYP-D4 in PySCF, in a C-PCM continuum of water with SMD's radii (but at least 2 Å for metals), then converged the lowest candidates, followed each saddle downhill to both its ends by relaxations in short steps, and gave the vibrations, by differences of its forces. Its basis is def2-SVP on H to F, and def2-TZVP on heavier atoms without the main groups' f functions, with diffuse functions on N, chalcogens and halogens. Every structure, vibration and energy here is from DFT or beyond. ", "energies": "Final energies are single points by PySCF, in the def2-TZVPD basis with density fitting, in SMD's continuum of water at 25 °C, with SMD18's radii for Br and I and at least 2 Å for each metal. Elements past Kr have def2's scalar-relativistic core potentials, and there is no other relativity, no spin–orbit coupling and no counterpoise correction. The second continuum is C-PCM, with 1.2 times the van der Waals radii (1.32 Å for H, and at least 2.4 Å for metals) and no surface tensions. The values in a vacuum are on the same structures. There most ions with two or more negative charges don't bind their last electrons, which only the basis holds in. CCSD(T) is a composite estimate of its basis limit in a vacuum, with ωB97M-V's solvation energy added: Hartree–Fock in quadruple zeta, MP2's correlation extrapolated from triple and quadruple zeta (both by PySCF), and Psi4's DLPNO-CCSD(T) less its local MP2 in triple zeta, with its normal cut-offs, but for a tight one on pairs and looser ones on triples. The bases are jun-cc-pV(n+d)Z for H, B to F and Al to Cl, cc-pwCVnZ for the d block, and aug-cc-pwCVnZ less its highest diffuse shell for the heavier p block, with core potentials from Cu on. The d block's outer cores and the heavier p block's d shells are correlated, and other cores are frozen. On 14 small reactions of ours, the local approximation was 0.014 eV (0.6% of their mean size) from canonical CCSD(T) on average, and at most 0.04 eV (3%), and bound every complex a little too weakly.", "charges_and_bond_orders": "Charges, Wiberg's bond orders (both in intrinsic atomic orbitals) and frontier levels are ωB97M-V's in SMD. Atoms are numbered by their lines in that point's own structure, and angles are in degrees.", "free_energies": "A free energy adds to each method's energy the zero-point and thermal terms of a rigid rotor and harmonic oscillator, with Grimme's free-rotor entropy for soft modes, at 1 mol/L. Each state is the lowest arrangement that was found for it, with no symmetry number or entropy of conformers, so values are for one bond. Changes of conformer and of hydrogen bonds, the moves of protons away from an intermediate's centre or within the reactants' and products' complexes, and a metal's uptake of water are all taken to be fast.", "barriers_and_rates": "The barrier is the largest rise in free energy along the path, from the separate reactants, their complex, or any intermediate that is reached before that rise's top. B3LYP-D4, with estimated thermal terms, judges which minima off the path are so reached. But where such a minimum seemed deep enough to raise the barrier, and its way in lay within about 30 kJ/mol of that top, ωB97M-V at 25 °C settles it for all methods. Every method's barrier is along the path that is lowest by ωB97M-V, which needn't be its own lowest. Rates are Eyring's, with no tunnelling or recrossing. The continuum is that of pure water at 25 °C at every temperature, which is a rough stand-in for a hot or concentrated bath, and its own entropy is counted in the energy. Bringing molecules together costs a gas's entropy here, so a barrier from the separate reactants probably grows too fast with temperature, by roughly 15 kJ/mol in 100 K, and these rates give no reliable activation energy."}, "known_errors": "These calculations missed their check against measurements, in every method. On 31 measured rates of molecules in water, ωB97M-V's barriers are 13 kJ/mol (17%) off on average, which is over a hundredfold in rate. It orders 49 of 53 clearly different pairs of molecules' rates rightly, but its differences are about as far off as the measured ones are large. Against 19 etch rates of Si, Ge and their compounds, each taken as one site's barrier, it's 27 kJ/mol (30%) off, and orders only 16 of 21 clear pairs rightly, so it doesn't predict selectivities. Its 22 activation energies are 30 kJ/mol (51%) too low on average. No molecule tested an oxidation, fluoride's attack on Si, or any bond of Si or Ge but Si–O, and nothing tested HfO₂, ZrO₂, a low-k film or any III–V compound but AlN. For metals, ωB97M-V's barriers are 15 kJ/mol (29%) too low on average for eight exchanges on dissolved Al and Ga. Against nine etch rates of metals' oxides they are 44 (54%) too low, and order only 8 of 14 clear pairs rightly. In our own tests, three new searches in place of the one, with an earlier and less thorough way of following them up, moved 102 barriers by 4 kJ/mol (6%) on average, 13 of them by over 10, and by at most 26. Converging and vibrating the structures again in a triple-zeta basis on every atom moved 21 smaller cases' barriers by 1.2 kJ/mol (1.4%) on average, and by at most 4. The forces leave out the grid's response. Adding it, on a finer grid, moved 34 structures' free energies by 0.3 kJ/mol on average (0.4% of a typical barrier), and by at most 3.", "separate_reactants": {"about": "The zero of every level is the cluster alone at 1 mol/L, and the etchant together with its waters at 1 mol/L, each in the continuum. Its metal has taken up no more water there, so the other levels include any that it then binds. The etchant's waters are arranged as in a further search, for forms with fewer hydrogen bonds, whose softer vibrations lower the free energy. ", "cluster": {"centre": "Hf6", "centre's_charge": 2.06, "centre's_neighbours": [{"atoms": "Hf6–O5", "group": "O(Hf), which leaves", "length_ang": 1.922, "bond_order": 1.01, "charge": -0.85, "hydrogen_bonds_accepted": 0}, {"atoms": "Hf6–F7", "group": "F", "length_ang": 1.956, "bond_order": 0.73, "charge": -0.57, "hydrogen_bonds_accepted": 0, "angle_from_the_leaving_atom": 108}, {"atoms": "Hf6–F8", "group": "F", "length_ang": 1.958, "bond_order": 0.73, "charge": -0.56, "hydrogen_bonds_accepted": 0, "angle_from_the_leaving_atom": 108}, {"atoms": "Hf6–F9", "group": "F", "length_ang": 1.957, "bond_order": 0.73, "charge": -0.56, "hydrogen_bonds_accepted": 0, "angle_from_the_leaving_atom": 107}], "highest_filled_eV": -11.268, "lowest_empty_eV": 0.466, "imaginary_modes_counted_as_real_per_cm": ["18i"]}, "etchant_with_its_waters": {"molecules": "HF₂⁻ + 3 H₂O", "highest_filled_eV": -11.33, "imaginary_modes_counted_as_real_per_cm": ["52i"]}}, "mechanism": "binding first: the metal takes a new group, beside its waters or in place of one, and the bond breaks afterwards", "lowest_path_found": [{"point": "the reactants' complex", "molecules": "Hf₂H₁₀O₇F₃⁺ + 2 F⁻", "free_energy_at_25_C_kJ_per_mol": {"ωB97M-V": -96.1, "PBE0-D3(BJ)": -82.0, "r²SCAN-D4": -101.1, "LC-ωPBE-D3(BJ)": -93.2, "ωB97M-V in C-PCM": -148.0}, "energy_without_thermal_terms_by_ωB97M-V_kJ_per_mol": -187.1, "centre": "Hf6", "centre's_charge": 1.81, "centre's_neighbours": [{"atoms": "Hf6–O5", "group": "O(Hf), which leaves", "length_ang": 2.006, "bond_order": 0.8, "charge": -0.86, "hydrogen_bonds_accepted": 0}, {"atoms": "Hf6–O4", "group": "OH₂", "length_ang": 2.223, "bond_order": 0.4, "charge": -0.73, "hydrogen_bonds_accepted": 0, "angle_from_the_leaving_atom": 87}, {"atoms": "Hf6–F7", "group": "F", "length_ang": 2.031, "bond_order": 0.59, "charge": -0.63, "hydrogen_bonds_accepted": 0, "angle_from_the_leaving_atom": 163}, {"atoms": "Hf6–F8", "group": "F", "length_ang": 1.997, "bond_order": 0.67, "charge": -0.59, "hydrogen_bonds_accepted": 0, "angle_from_the_leaving_atom": 98}, {"atoms": "Hf6–F9", "group": "F", "length_ang": 1.998, "bond_order": 0.66, "charge": -0.59, "hydrogen_bonds_accepted": 0, "angle_from_the_leaving_atom": 98}, {"atoms": "Hf6–O13", "group": "OH₂", "length_ang": 2.232, "bond_order": 0.39, "charge": -0.74, "hydrogen_bonds_accepted": 0, "angle_from_the_leaving_atom": 87}]}, {"point": "saddle 1", "what": "Between the two ends of its descents, Hf6–F10 forms and H22 moves from F10 to F11.", "unstable_mode_per_cm": "76i", "that_mode_mostly_changes": ["Hf6–F10"], "free_energy_at_25_C_kJ_per_mol": {"ωB97M-V": -76.2, "PBE0-D3(BJ)": -53.3, "r²SCAN-D4": -75.5, "LC-ωPBE-D3(BJ)": -65.8, "ωB97M-V in C-PCM": -121.6}, "energy_without_thermal_terms_by_ωB97M-V_kJ_per_mol": -172.6, "centre": "Hf6", "centre's_charge": 1.9, "centre's_neighbours": [{"atoms": "Hf6–O5", "group": "OH(Hf), which leaves", "length_ang": 2.137, "bond_order": 0.51, "charge": -0.82, "hydrogen_bonds_accepted": 0}, {"atoms": "Hf6–F7", "group": "F", "length_ang": 2.026, "bond_order": 0.57, "charge": -0.58, "hydrogen_bonds_accepted": 1, "angle_from_the_leaving_atom": 87}, {"atoms": "Hf6–F8", "group": "F", "length_ang": 2.004, "bond_order": 0.67, "charge": -0.59, "hydrogen_bonds_accepted": 0, "angle_from_the_leaving_atom": 171}, {"atoms": "Hf6–F9", "group": "F", "length_ang": 1.991, "bond_order": 0.67, "charge": -0.59, "hydrogen_bonds_accepted": 0, "angle_from_the_leaving_atom": 89}, {"atoms": "Hf6–F10", "group": "FH", "length_ang": 3.317, "bond_order": 0.05, "charge": -0.59, "hydrogen_bonds_accepted": 0, "angle_from_the_leaving_atom": 72}, {"atoms": "Hf6–O14", "group": "OH", "length_ang": 1.963, "bond_order": 0.93, "charge": -0.88, "hydrogen_bonds_accepted": 0, "angle_from_the_leaving_atom": 92}], "other_changing_bonds": [{"atoms": "F10–H22", "length_ang": 1.02, "bond_order": 0.54}, {"atoms": "F11–H22", "length_ang": 1.327, "bond_order": 0.27}]}, {"point": "intermediate 1", "what": "an intermediate with the bond whole, and a new group other than water on the metal", "molecules": "Hf₂H₁₀O₇F₄ + F⁻", "free_energy_at_25_C_kJ_per_mol": {"ωB97M-V": -175.8, "PBE0-D3(BJ)": -142.8, "r²SCAN-D4": -170.5, "LC-ωPBE-D3(BJ)": -165.5, "ωB97M-V in C-PCM": -233.9}, "energy_without_thermal_terms_by_ωB97M-V_kJ_per_mol": -269.6, "centre": "Hf6", "centre's_charge": 1.88, "centre's_neighbours": [{"atoms": "Hf6–O5", "group": "OH(Hf), which leaves", "length_ang": 2.152, "bond_order": 0.5, "charge": -0.82, "hydrogen_bonds_accepted": 0}, {"atoms": "Hf6–F7", "group": "F", "length_ang": 2.039, "bond_order": 0.56, "charge": -0.59, "hydrogen_bonds_accepted": 1, "angle_from_the_leaving_atom": 88}, {"atoms": "Hf6–F8", "group": "F", "length_ang": 1.987, "bond_order": 0.68, "charge": -0.58, "hydrogen_bonds_accepted": 0, "angle_from_the_leaving_atom": 97}, {"atoms": "Hf6–F9", "group": "F", "length_ang": 1.997, "bond_order": 0.67, "charge": -0.59, "hydrogen_bonds_accepted": 0, "angle_from_the_leaving_atom": 168}, {"atoms": "Hf6–F11", "group": "F", "length_ang": 2.002, "bond_order": 0.65, "charge": -0.6, "hydrogen_bonds_accepted": 0, "angle_from_the_leaving_atom": 87}, {"atoms": "Hf6–O14", "group": "OH₂", "length_ang": 2.241, "bond_order": 0.38, "charge": -0.73, "hydrogen_bonds_accepted": 0, "angle_from_the_leaving_atom": 84}], "imaginary_modes_counted_as_real_per_cm": ["28i"]}, {"point": "saddle 2", "what": "Between the two ends of its descents, Hf6–F10 forms and H20 moves from F10 to O1.", "unstable_mode_per_cm": "151i", "that_mode_mostly_changes": ["Hf6–F10", "O1–H20", "F10–H20"], "free_energy_at_25_C_kJ_per_mol": {"ωB97M-V": -134.5, "PBE0-D3(BJ)": -98.4, "r²SCAN-D4": -130.9, "LC-ωPBE-D3(BJ)": -121.7, "ωB97M-V in C-PCM": -196.3}, "energy_without_thermal_terms_by_ωB97M-V_kJ_per_mol": -227.8, "centre": "Hf6", "centre's_charge": 1.87, "centre's_neighbours": [{"atoms": "Hf6–O5", "group": "OH(Hf), which leaves", "length_ang": 2.156, "bond_order": 0.48, "charge": -0.82, "hydrogen_bonds_accepted": 0}, {"atoms": "Hf6–F7", "group": "F", "length_ang": 2.01, "bond_order": 0.64, "charge": -0.61, "hydrogen_bonds_accepted": 0, "angle_from_the_leaving_atom": 84}, {"atoms": "Hf6–F8", "group": "F", "length_ang": 1.992, "bond_order": 0.68, "charge": -0.58, "hydrogen_bonds_accepted": 0, "angle_from_the_leaving_atom": 124}, {"atoms": "Hf6–F9", "group": "F", "length_ang": 2.047, "bond_order": 0.54, "charge": -0.59, "hydrogen_bonds_accepted": 1, "angle_from_the_leaving_atom": 96}, {"atoms": "Hf6–F10", "group": "F", "length_ang": 2.881, "bond_order": 0.11, "charge": -0.64, "hydrogen_bonds_accepted": 1, "angle_from_the_leaving_atom": 64}, {"atoms": "Hf6–F11", "group": "F", "length_ang": 2.003, "bond_order": 0.66, "charge": -0.6, "hydrogen_bonds_accepted": 0, "angle_from_the_leaving_atom": 147}, {"atoms": "Hf6–O14", "group": "OH₂", "length_ang": 2.276, "bond_order": 0.35, "charge": -0.72, "hydrogen_bonds_accepted": 0, "angle_from_the_leaving_atom": 73}], "other_changing_bonds": [{"atoms": "O1–H20", "length_ang": 1.215, "bond_order": 0.41}, {"atoms": "F10–H20", "length_ang": 1.137, "bond_order": 0.41}], "other_imaginary_modes_counted_as_real_per_cm": ["13i"]}, {"point": "intermediate 2", "what": "an intermediate with the bond whole, and a new group other than water on the metal", "molecules": "Hf₂H₈O₆F₅⁻ + H₂O", "free_energy_at_25_C_kJ_per_mol": {"ωB97M-V": -203.3, "PBE0-D3(BJ)": -167.6, "r²SCAN-D4": -194.6, "LC-ωPBE-D3(BJ)": -190.6, "ωB97M-V in C-PCM": -266.5}, "energy_without_thermal_terms_by_ωB97M-V_kJ_per_mol": -299.3, "centre": "Hf6", "centre's_charge": 1.87, "centre's_neighbours": [{"atoms": "Hf6–O5", "group": "OH(Hf), which leaves", "length_ang": 2.184, "bond_order": 0.46, "charge": -0.83, "hydrogen_bonds_accepted": 0}, {"atoms": "Hf6–F7", "group": "F", "length_ang": 2.003, "bond_order": 0.66, "charge": -0.59, "hydrogen_bonds_accepted": 0, "angle_from_the_leaving_atom": 176}, {"atoms": "Hf6–F8", "group": "F", "length_ang": 2.005, "bond_order": 0.64, "charge": -0.61, "hydrogen_bonds_accepted": 0, "angle_from_the_leaving_atom": 90}, {"atoms": "Hf6–F9", "group": "F", "length_ang": 2.057, "bond_order": 0.53, "charge": -0.6, "hydrogen_bonds_accepted": 1, "angle_from_the_leaving_atom": 86}, {"atoms": "Hf6–F10", "group": "F", "length_ang": 2.053, "bond_order": 0.54, "charge": -0.6, "hydrogen_bonds_accepted": 1, "angle_from_the_leaving_atom": 87}, {"atoms": "Hf6–F11", "group": "F", "length_ang": 2.007, "bond_order": 0.64, "charge": -0.61, "hydrogen_bonds_accepted": 0, "angle_from_the_leaving_atom": 90}]}, {"point": "saddle 3", "what": "Between the two ends of its descents, Hf6–O5 breaks.", "unstable_mode_per_cm": "102i", "that_mode_mostly_changes": ["O5–Hf6"], "free_energy_at_25_C_kJ_per_mol": {"ωB97M-V": -146.9, "PBE0-D3(BJ)": -107.6, "r²SCAN-D4": -140.6, "LC-ωPBE-D3(BJ)": -130.5, "ωB97M-V in C-PCM": -209.5}, "energy_without_thermal_terms_by_ωB97M-V_kJ_per_mol": -247.8, "centre": "Hf6", "centre's_charge": 1.88, "centre's_neighbours": [{"atoms": "Hf6–O5", "group": "OH(Hf), which leaves", "length_ang": 2.805, "bond_order": 0.15, "charge": -0.85, "hydrogen_bonds_accepted": 1}, {"atoms": "Hf6–F7", "group": "F", "length_ang": 2.0, "bond_order": 0.67, "charge": -0.59, "hydrogen_bonds_accepted": 0, "angle_from_the_leaving_atom": 147}, {"atoms": "Hf6–F8", "group": "F", "length_ang": 2.016, "bond_order": 0.62, "charge": -0.61, "hydrogen_bonds_accepted": 0, "angle_from_the_leaving_atom": 132}, {"atoms": "Hf6–F9", "group": "F", "length_ang": 2.045, "bond_order": 0.54, "charge": -0.59, "hydrogen_bonds_accepted": 1, "angle_from_the_leaving_atom": 80}, {"atoms": "Hf6–F10", "group": "F", "length_ang": 2.063, "bond_order": 0.52, "charge": -0.59, "hydrogen_bonds_accepted": 1, "angle_from_the_leaving_atom": 70}, {"atoms": "Hf6–F11", "group": "F", "length_ang": 1.994, "bond_order": 0.65, "charge": -0.6, "hydrogen_bonds_accepted": 0, "angle_from_the_leaving_atom": 77}, {"atoms": "Hf6–O14", "group": "OH₂", "length_ang": 2.352, "bond_order": 0.29, "charge": -0.73, "hydrogen_bonds_accepted": 0, "angle_from_the_leaving_atom": 58}]}, {"point": "the products' complex", "molecules": "HfH₉O₆⁺ + HfHOF₅²⁻", "free_energy_at_25_C_kJ_per_mol": {"ωB97M-V": -185.1, "PBE0-D3(BJ)": -151.6, "r²SCAN-D4": -180.2, "LC-ωPBE-D3(BJ)": -174.6, "ωB97M-V in C-PCM": -247.6}, "energy_without_thermal_terms_by_ωB97M-V_kJ_per_mol": -276.5, "centre": "Hf6", "centre's_charge": 1.85, "centre's_neighbours": [{"atoms": "Hf6–O5", "group": "OH₂(Hf), which leaves", "length_ang": 4.036, "bond_order": 0, "charge": -0.73, "hydrogen_bonds_accepted": 0}, {"atoms": "Hf6–F7", "group": "F", "length_ang": 2.012, "bond_order": 0.63, "charge": -0.62, "hydrogen_bonds_accepted": 0}, {"atoms": "Hf6–F8", "group": "F", "length_ang": 2.026, "bond_order": 0.61, "charge": -0.62, "hydrogen_bonds_accepted": 0}, {"atoms": "Hf6–F9", "group": "F", "length_ang": 2.071, "bond_order": 0.51, "charge": -0.6, "hydrogen_bonds_accepted": 1}, {"atoms": "Hf6–F10", "group": "F", "length_ang": 2.06, "bond_order": 0.52, "charge": -0.59, "hydrogen_bonds_accepted": 1}, {"atoms": "Hf6–F11", "group": "F", "length_ang": 2.009, "bond_order": 0.64, "charge": -0.61, "hydrogen_bonds_accepted": 0}, {"atoms": "Hf6–O14", "group": "OH", "length_ang": 2.1, "bond_order": 0.59, "charge": -0.87, "hydrogen_bonds_accepted": 1}]}], "barrier": {"at_25_C_kJ_per_mol": {"ωB97M-V": 56.4, "PBE0-D3(BJ)": 60.0, "r²SCAN-D4": 54.0, "LC-ωPBE-D3(BJ)": 60.1, "ωB97M-V in C-PCM": 57.1}, "range_over_the_methods_kJ_per_mol": 6.1, "that_range_as_percent_of_ωB97M-V's_barrier": 11, "by_ωB97M-V_it_runs": "from intermediate 2 to saddle 3", "its_parts_by_ωB97M-V_kJ_per_mol": {"energy_in_a_vacuum": 71.6, "the_continuum": -20.1, "zero_point_energy": -0.2, "thermal_enthalpy": -2.9, "minus_T_times_entropy": 8.0}, "the_same_rise_by_the_structures'_B3LYP-D4_kJ_per_mol": 65.8}, "rates": [{"celsius": 25, "barrier_by_ωB97M-V_kJ_per_mol": 56.4, "log10_of_the_rate_per_second_with_1_mol_per_L_of_etchant": {"ωB97M-V": 2.9, "PBE0-D3(BJ)": 2.3, "r²SCAN-D4": 3.3, "LC-ωPBE-D3(BJ)": 2.3, "ωB97M-V in C-PCM": 2.8}}, {"celsius": 80, "barrier_by_ωB97M-V_kJ_per_mol": 57.5, "log10_of_the_rate_per_second_with_1_mol_per_L_of_etchant": {"ωB97M-V": 4.4, "PBE0-D3(BJ)": 3.8, "r²SCAN-D4": 4.7, "LC-ωPBE-D3(BJ)": 3.8, "ωB97M-V in C-PCM": 4.3}}], "another_path": {"mechanism": "binding first: the metal takes a new group, beside its waters or in place of one, and the bond breaks afterwards", "points": ["the reactants' complex", {"point": "saddle 4", "what": "Between the two ends of its descents, Hf6–F11 forms and H24 moves from F11 to O12.", "unstable_mode_per_cm": "98i", "that_mode_mostly_changes": ["Hf6–F11", "O12–H24"], "free_energy_at_25_C_kJ_per_mol": {"ωB97M-V": -68.6, "PBE0-D3(BJ)": -49.5, "r²SCAN-D4": -73.6, "LC-ωPBE-D3(BJ)": -62.1, "ωB97M-V in C-PCM": -121.3}, "energy_without_thermal_terms_by_ωB97M-V_kJ_per_mol": -156.0, "centre": "Hf6", "centre's_charge": 1.9, "centre's_neighbours": [{"atoms": "Hf6–O5", "group": "O(Hf), which leaves", "length_ang": 1.955, "bond_order": 0.92, "charge": -0.85, "hydrogen_bonds_accepted": 0}, {"atoms": "Hf6–F7", "group": "F", "length_ang": 1.994, "bond_order": 0.67, "charge": -0.59, "hydrogen_bonds_accepted": 0, "angle_from_the_leaving_atom": 96}, {"atoms": "Hf6–F8", "group": "F", "length_ang": 2.0, "bond_order": 0.64, "charge": -0.61, "hydrogen_bonds_accepted": 0, "angle_from_the_leaving_atom": 135}, {"atoms": "Hf6–F9", "group": "F", "length_ang": 1.968, "bond_order": 0.72, "charge": -0.57, "hydrogen_bonds_accepted": 0, "angle_from_the_leaving_atom": 109}, {"atoms": "Hf6–F11", "group": "FH", "length_ang": 3.311, "bond_order": 0.05, "charge": -0.66, "hydrogen_bonds_accepted": 0, "angle_from_the_leaving_atom": 72}, {"atoms": "Hf6–O14", "group": "OH₂", "length_ang": 2.226, "bond_order": 0.4, "charge": -0.74, "hydrogen_bonds_accepted": 0, "angle_from_the_leaving_atom": 89}], "other_changing_bonds": [{"atoms": "F11–H24", "length_ang": 1.124, "bond_order": 0.42}, {"atoms": "O12–H24", "length_ang": 1.231, "bond_order": 0.4}]}, {"point": "intermediate 3", "what": "an intermediate with the bond whole, and a new group other than water on the metal", "molecules": "Hf₂H₁₀O₇F₄ + F⁻", "free_energy_at_25_C_kJ_per_mol": {"ωB97M-V": -150.9, "PBE0-D3(BJ)": -122.0, "r²SCAN-D4": -149.1, "LC-ωPBE-D3(BJ)": -140.6, "ωB97M-V in C-PCM": -212.5}, "energy_without_thermal_terms_by_ωB97M-V_kJ_per_mol": -254.2, "centre": "Hf6", "centre's_charge": 1.81, "centre's_neighbours": [{"atoms": "Hf6–O5", "group": "O(Hf), which leaves", "length_ang": 2.022, "bond_order": 0.76, "charge": -0.86, "hydrogen_bonds_accepted": 0}, {"atoms": "Hf6–F7", "group": "F", "length_ang": 2.039, "bond_order": 0.58, "charge": -0.64, "hydrogen_bonds_accepted": 0, "angle_from_the_leaving_atom": 165}, {"atoms": "Hf6–F8", "group": "F", "length_ang": 2.015, "bond_order": 0.63, "charge": -0.61, "hydrogen_bonds_accepted": 0, "angle_from_the_leaving_atom": 93}, {"atoms": "Hf6–F9", "group": "F", "length_ang": 2.074, "bond_order": 0.51, "charge": -0.61, "hydrogen_bonds_accepted": 1, "angle_from_the_leaving_atom": 90}, {"atoms": "Hf6–F11", "group": "F", "length_ang": 1.999, "bond_order": 0.67, "charge": -0.59, "hydrogen_bonds_accepted": 0, "angle_from_the_leaving_atom": 100}, {"atoms": "Hf6–O14", "group": "OH₂", "length_ang": 2.261, "bond_order": 0.36, "charge": -0.73, "hydrogen_bonds_accepted": 0, "angle_from_the_leaving_atom": 84}]}, {"point": "saddle 5", "what": "Between the two ends of its descents, Hf6–F10 forms.", "unstable_mode_per_cm": "114i", "that_mode_mostly_changes": ["Hf6–F10"], "free_energy_at_25_C_kJ_per_mol": {"ωB97M-V": -115.0, "PBE0-D3(BJ)": -79.5, "r²SCAN-D4": -111.6, "LC-ωPBE-D3(BJ)": -99.8, "ωB97M-V in C-PCM": -174.7}, "energy_without_thermal_terms_by_ωB97M-V_kJ_per_mol": -217.2, "centre": "Hf6", "centre's_charge": 1.81, "centre's_neighbours": [{"atoms": "Hf6–O5", "group": "O(Hf), which leaves", "length_ang": 2.017, "bond_order": 0.76, "charge": -0.86, "hydrogen_bonds_accepted": 0}, {"atoms": "Hf6–F7", "group": "F", "length_ang": 2.028, "bond_order": 0.61, "charge": -0.62, "hydrogen_bonds_accepted": 0, "angle_from_the_leaving_atom": 96}, {"atoms": "Hf6–F8", "group": "F", "length_ang": 2.011, "bond_order": 0.65, "charge": -0.6, "hydrogen_bonds_accepted": 0, "angle_from_the_leaving_atom": 101}, {"atoms": "Hf6–F9", "group": "F", "length_ang": 2.03, "bond_order": 0.59, "charge": -0.63, "hydrogen_bonds_accepted": 0, "angle_from_the_leaving_atom": 158}, {"atoms": "Hf6–F10", "group": "F", "length_ang": 2.83, "bond_order": 0.12, "charge": -0.68, "hydrogen_bonds_accepted": 2, "angle_from_the_leaving_atom": 80}, {"atoms": "Hf6–F11", "group": "F", "length_ang": 2.089, "bond_order": 0.49, "charge": -0.6, "hydrogen_bonds_accepted": 1, "angle_from_the_leaving_atom": 89}, {"atoms": "Hf6–O12", "group": "OH₂", "length_ang": 2.347, "bond_order": 0.29, "charge": -0.75, "hydrogen_bonds_accepted": 0, "angle_from_the_leaving_atom": 86}]}, {"point": "intermediate 4", "what": "an intermediate with the bond whole, and a new group other than water on the metal", "molecules": "Hf₂H₈O₆F₅⁻ + H₂O", "free_energy_at_25_C_kJ_per_mol": {"ωB97M-V": -183.5, "PBE0-D3(BJ)": -148.3, "r²SCAN-D4": -175.2, "LC-ωPBE-D3(BJ)": -168.3, "ωB97M-V in C-PCM": -242.7}, "energy_without_thermal_terms_by_ωB97M-V_kJ_per_mol": -284.8, "centre": "Hf6", "centre's_charge": 1.8, "centre's_neighbours": [{"atoms": "Hf6–O5", "group": "O(Hf), which leaves", "length_ang": 2.038, "bond_order": 0.72, "charge": -0.87, "hydrogen_bonds_accepted": 0}, {"atoms": "Hf6–F7", "group": "F", "length_ang": 2.021, "bond_order": 0.62, "charge": -0.62, "hydrogen_bonds_accepted": 0, "angle_from_the_leaving_atom": 94}, {"atoms": "Hf6–F8", "group": "F", "length_ang": 2.021, "bond_order": 0.62, "charge": -0.62, "hydrogen_bonds_accepted": 0, "angle_from_the_leaving_atom": 93}, {"atoms": "Hf6–F9", "group": "F", "length_ang": 2.05, "bond_order": 0.57, "charge": -0.65, "hydrogen_bonds_accepted": 0, "angle_from_the_leaving_atom": 175}, {"atoms": "Hf6–F10", "group": "F", "length_ang": 2.079, "bond_order": 0.5, "charge": -0.61, "hydrogen_bonds_accepted": 1, "angle_from_the_leaving_atom": 89}, {"atoms": "Hf6–F11", "group": "F", "length_ang": 2.08, "bond_order": 0.5, "charge": -0.61, "hydrogen_bonds_accepted": 1, "angle_from_the_leaving_atom": 89}]}, {"point": "saddle 6", "what": "Between the two ends of its descents, H18 moves from O13 to O14 and H21 moves from O14 to O5.", "unstable_mode_per_cm": "722i", "that_mode_mostly_changes": ["O13–H18", "O5–H21", "O14–H18", "O14–H21"], "free_energy_at_25_C_kJ_per_mol": {"ωB97M-V": -153.5, "PBE0-D3(BJ)": -126.1, "r²SCAN-D4": -158.7, "LC-ωPBE-D3(BJ)": -145.1, "ωB97M-V in C-PCM": -217.0}, "energy_without_thermal_terms_by_ωB97M-V_kJ_per_mol": -244.9, "centre": "Hf6", "centre's_charge": 1.82, "centre's_neighbours": [{"atoms": "Hf6–O5", "group": "O(Hf), which leaves", "length_ang": 2.07, "bond_order": 0.65, "charge": -0.91, "hydrogen_bonds_accepted": 1}, {"atoms": "Hf6–F7", "group": "F", "length_ang": 2.015, "bond_order": 0.62, "charge": -0.62, "hydrogen_bonds_accepted": 0, "angle_from_the_leaving_atom": 93}, {"atoms": "Hf6–F8", "group": "F", "length_ang": 2.075, "bond_order": 0.5, "charge": -0.61, "hydrogen_bonds_accepted": 1, "angle_from_the_leaving_atom": 88}, {"atoms": "Hf6–F9", "group": "F", "length_ang": 2.017, "bond_order": 0.62, "charge": -0.62, "hydrogen_bonds_accepted": 0, "angle_from_the_leaving_atom": 93}, {"atoms": "Hf6–F10", "group": "F", "length_ang": 2.042, "bond_order": 0.59, "charge": -0.63, "hydrogen_bonds_accepted": 0, "angle_from_the_leaving_atom": 175}, {"atoms": "Hf6–F11", "group": "F", "length_ang": 2.075, "bond_order": 0.5, "charge": -0.6, "hydrogen_bonds_accepted": 1, "angle_from_the_leaving_atom": 90}], "other_changing_bonds": [{"atoms": "O5–H21", "length_ang": 1.385, "bond_order": 0.27}, {"atoms": "O13–H18", "length_ang": 1.323, "bond_order": 0.32}, {"atoms": "O14–H18", "length_ang": 1.124, "bond_order": 0.51}, {"atoms": "O14–H21", "length_ang": 1.1, "bond_order": 0.55}]}, "intermediate 2", "saddle 3", "the products' complex"], "barrier_at_25_C_kJ_per_mol": {"ωB97M-V": 56.4, "PBE0-D3(BJ)": 60.0, "r²SCAN-D4": 54.0, "LC-ωPBE-D3(BJ)": 60.1, "ωB97M-V in C-PCM": 57.1}}, "net_reaction": {"about": "That bond's reaction with the neutral reagent, between separate molecules in the continuum with no explicit water, each at 1 mol/L but for water, which is pure. Against eight measured equilibria, ωB97M-V's net reactions are 28 kJ/mol (109%) too favourable for the four in which HF replaces a borate's OH, and 6 (47%) off on average for the rest. Against the NBS tables (Wagman et al., J. Phys. Chem. Ref. Data 11, Suppl. 2, 1982), ωB97M-V in SMD hydrates a lone HF 14 kJ/mol (43%) too weakly, and a water 4 kJ/mol (16%) too strongly, which by itself makes the side with HF too high.", "smiles": "F + [OH][Hf]([OH])([OH])[O][Hf]([F])([F])[F] >> [F][Hf]([F])([F])[F] + [OH][Hf]([OH])([OH])[OH]", "free_energy_at_25_C_kJ_per_mol": {"ωB97M-V": -31.5, "PBE0-D3(BJ)": -28.8, "r²SCAN-D4": -33.5, "LC-ωPBE-D3(BJ)": -33.6, "CCSD(T)": -25.4, "ωB97M-V in C-PCM": -17.9}, "energy_without_thermal_terms_by_ωB97M-V_kJ_per_mol": -18.7}, "other_saddles_or_held_points": {"about": "These are the structures' own B3LYP-D4 energies, with no thermal terms, above the reactants' complex. None is on the paths above.", "list": [{"between": ["intermediate 3", "intermediate 1"], "is_a_saddle": true, "energy_kJ_per_mol": 5.8, "changing_bonds_ang": ["O–H 2.14", "F–H 0.95"]}, {"between": ["the products' complex", "intermediate 1"], "is_a_saddle": true, "energy_kJ_per_mol": 6.5, "changing_bonds_ang": ["O–Hf 3.25"]}]}, "starts_in_the_search": 9754, "series": ["MF₃–OM(OH)₃, in which what changes is the element M", "HfF₃–OHf(OH)₃ with each etchant"], "structures_ang": {"the separate cluster": ["O 0.570 2.279 -0.109", "Hf -0.566 0.738 -0.627", "O -0.339 0.314 -2.553", "O -2.470 1.109 -0.211", "O 0.005 -0.851 0.437", "Hf 1.151 -1.967 1.503", "F 2.471 -0.810 2.366", "F 2.003 -3.261 0.305", "F 0.029 -2.851 2.841", "H 0.276 3.171 0.126", "H 0.057 0.878 -3.232", "H -3.187 1.251 -0.846"], "the reactants' complex": ["O 0.794 -2.603 -0.983", "Hf 1.336 -0.465 -1.049", "O 2.395 -0.732 0.630", "O -0.769 2.000 1.407", "O -0.505 0.134 -0.821", "Hf -2.109 0.632 0.277", "F -3.332 1.076 1.836", "F -2.745 2.166 -0.833", "F -3.417 -0.602 -0.593", "F 1.326 3.024 0.633", "F -0.551 -3.160 0.966", "O 1.930 -0.734 -2.950", "O -1.528 -1.014 1.667", "O 2.125 1.594 -1.164", "H -1.126 2.542 2.126", "H 2.028 -0.594 1.515", "H 0.112 2.436 1.083", "H 1.804 2.242 -0.406", "H 2.802 -1.046 -3.230", "H -1.122 -1.921 1.380", "H -2.069 -1.168 2.456", "H 0.383 -2.978 -1.777", "H 2.026 2.057 -2.010", "H 0.213 -2.887 -0.159"], "saddle 1": ["O -2.019 2.125 1.593", "Hf -0.937 0.488 1.156", "O -0.639 -0.183 3.025", "O -0.872 1.479 -0.928", "O 0.513 -0.788 0.169", "Hf 0.397 -1.981 -1.600", "F 0.205 -0.244 -2.625", "F 0.546 -2.936 -3.356", "F 1.842 -3.131 -0.857", "F 3.262 -0.310 -1.687", "F 2.898 0.336 0.539", "O -2.401 -0.816 0.646", "O 0.960 1.787 1.417", "O -1.389 -2.632 -1.112", "H -2.219 2.889 1.037", "H -0.046 0.218 3.675", "H -0.506 0.924 -1.659", "H -1.681 1.897 -1.262", "H -3.330 -0.571 0.534", "H 1.798 1.353 1.083", "H 0.924 2.670 1.019", "H 3.130 -0.008 -0.722", "H -1.872 -2.054 -0.464", "H 1.438 -0.513 0.381"], "intermediate 1": ["O -0.670 -1.484 1.701", "Hf -1.072 -1.370 -0.571", "O -1.072 -3.368 -0.586", "O 1.222 -1.297 -0.557", "O -0.780 0.765 -0.081", "Hf 0.545 2.401 -0.527", "F 1.685 1.099 -1.606", "F -0.365 2.991 -2.192", "F 1.961 3.808 -0.566", "F 1.732 -0.708 1.924", "F -0.644 3.525 0.625", "O -0.962 -1.077 -2.556", "O -3.045 -1.123 -0.224", "O 1.630 1.702 1.305", "H -0.794 -2.360 2.100", "H -0.854 -4.070 0.039", "H 1.518 -0.501 -1.059", "H 1.571 -1.150 0.366", "H -1.036 -0.216 -2.988", "H -3.490 -0.267 -0.167", "H 1.683 0.718 1.586", "H 2.458 2.129 1.572", "H 0.266 -1.189 1.935", "H -1.484 1.043 0.527"], "saddle 2": ["O 0.241 -2.290 -0.724", "Hf 0.642 -0.302 -1.470", "O -0.371 -0.426 -3.198", "O 2.441 -0.727 -2.271", "O -1.205 0.000 -0.303", "Hf -1.659 0.474 1.751", "F -3.452 1.017 1.023", "F -2.597 -0.773 2.989", "F 0.187 -0.024 2.482", "F -1.135 -2.301 1.182", "F -1.805 1.887 3.164", "O 0.740 1.763 -1.292", "O 1.869 -0.281 0.517", "O -0.627 2.295 0.856", "H 0.970 -2.924 -0.652", "H -0.315 -1.146 -3.841", "H 3.267 -0.913 -1.804", "H 1.302 -0.198 1.327", "H 1.590 2.218 -1.372", "H -0.456 -2.331 0.270", "H 2.515 0.440 0.570", "H -0.049 2.177 0.030", "H -0.192 2.928 1.447", "H -1.898 -0.563 -0.682"], "intermediate 2": ["O -1.294 -0.558 -0.775", "Hf -0.174 1.360 -0.294", "O 0.939 2.899 0.319", "O -0.395 2.014 -2.175", "O 1.538 0.072 -0.753", "Hf 2.291 -1.951 -0.418", "F 2.881 -3.828 -0.044", "F 2.742 -2.088 -2.367", "F 1.715 -1.701 1.541", "F 0.376 -2.590 -0.790", "F 4.099 -1.198 0.019", "O -1.986 1.919 0.511", "O 0.107 0.336 1.741", "O -3.363 -0.338 0.937", "H -2.092 -0.708 -0.206", "H 1.384 3.060 1.161", "H -0.881 1.596 -2.898", "H -0.708 0.093 2.208", "H -2.015 2.594 1.203", "H -0.756 -1.388 -0.783", "H 0.700 -0.461 1.763", "H -3.003 0.588 0.869", "H -4.250 -0.303 0.548", "H 2.146 0.580 -1.316"], "saddle 3": ["O 0.962 -0.673 1.454", "Hf -0.874 0.726 1.485", "O 0.068 1.522 3.098", "O -2.015 -0.644 2.433", "O -1.017 -0.188 -0.417", "Hf 0.746 -0.853 -2.495", "F 1.745 -0.229 -4.111", "F 1.500 -2.615 -3.122", "F 2.030 -0.956 -0.907", "F 0.805 1.175 -2.122", "F -1.020 -0.765 -3.418", "O 0.519 2.125 0.269", "O -2.334 2.099 1.232", "O -0.434 -2.490 -1.287", "H 1.650 -0.485 2.110", "H 1.005 1.507 3.333", "H -2.092 -0.725 3.394", "H 0.102 -3.117 -0.776", "H 1.381 2.359 0.645", "H 1.422 -0.799 0.585", "H -0.853 -1.854 -0.645", "H 0.680 1.801 -0.658", "H -2.187 2.972 0.841", "H -1.790 0.108 -0.921"], "the products' complex": ["O -0.271 1.851 0.283", "Hf -0.258 0.392 2.033", "O 1.222 1.265 3.064", "O -0.602 -1.218 3.196", "O 1.372 -0.460 0.780", "Hf 0.190 -0.447 -3.079", "F 1.876 -0.296 -4.167", "F -0.808 0.628 -4.476", "F -1.559 -0.443 -1.969", "F 0.696 1.266 -2.052", "F -0.333 -2.186 -3.939", "O -1.520 -0.805 0.585", "O -1.747 1.560 2.710", "O 1.142 -1.476 -1.514", "H -1.061 2.393 0.132", "H 2.162 1.038 3.032", "H -0.168 -1.348 4.050", "H -1.972 2.455 2.423", "H -1.618 -1.757 0.736", "H 0.108 1.631 -0.611", "H 1.160 -2.442 -1.473", "H -1.534 -0.659 -0.403", "H 2.250 -0.055 0.825", "H 1.271 -0.891 -0.163"], "saddle 4": ["O -1.589 1.537 -2.538", "Hf -1.157 0.781 -0.369", "O -1.645 2.660 0.204", "O 0.895 1.754 -0.805", "O -0.479 -0.007 1.328", "Hf 0.459 -1.370 2.369", "F -1.153 -2.060 3.318", "F 1.057 -3.249 2.037", "F 1.220 -0.547 3.987", "F 2.423 -0.226 -1.094", "F -0.748 -2.788 -0.368", "O -0.214 -0.794 -1.499", "O -3.005 -0.020 -0.392", "O 2.331 -0.840 1.287", "H -1.489 2.486 -2.716", "H -1.128 3.472 0.125", "H 1.213 2.390 -0.147", "H 1.618 1.058 -0.925", "H 0.767 -0.740 -1.516", "H -3.268 -0.795 0.124", "H 3.139 -1.330 1.505", "H 2.382 -0.599 0.280", "H -1.141 1.077 -3.267", "H -0.485 -1.850 -0.929"], "intermediate 3": ["O -0.062 -0.673 1.607", "Hf 0.799 -0.186 -0.468", "O -0.734 -1.293 -1.276", "O 1.811 -2.194 -0.026", "O -0.209 1.486 -0.326", "Hf -2.080 2.134 0.084", "F -4.102 2.302 0.289", "F -2.163 3.307 -1.552", "F -2.128 0.901 1.750", "F 3.570 -1.624 1.632", "F -1.643 3.687 1.264", "O 1.879 0.154 -2.122", "O 2.521 0.457 0.844", "O -2.722 0.353 -1.152", "H -0.893 -0.153 1.778", "H -0.621 -1.887 -2.030", "H 1.246 -2.939 0.230", "H 2.554 -2.112 0.676", "H 2.600 -0.391 -2.464", "H 3.162 1.056 0.432", "H -3.575 -0.076 -0.982", "H -2.021 -0.374 -1.266", "H -0.243 -1.598 1.836", "H 3.052 -0.339 1.241"], "saddle 5": ["O 1.796 -0.471 -0.045", "Hf 0.243 0.568 -1.314", "O 1.284 2.286 -1.282", "O -0.926 1.022 -2.897", "O -0.944 0.756 0.228", "Hf -1.797 -0.113 1.836", "F -2.698 1.563 2.538", "F -3.662 -0.432 1.153", "F -1.918 -1.135 3.586", "F 0.857 -1.044 2.147", "F -1.528 -1.973 0.925", "O -0.139 0.970 3.096", "O -0.502 -1.602 -1.396", "O 1.702 -0.369 -2.873", "H 2.624 0.013 0.090", "H 1.473 2.829 -0.505", "H -1.622 0.455 -3.255", "H -0.895 -1.872 -0.516", "H 0.565 0.296 2.858", "H 1.436 -0.734 0.892", "H 2.600 -0.610 -2.591", "H 0.142 1.818 2.721", "H 1.796 0.079 -3.730", "H 0.112 -2.302 -1.667"], "intermediate 4": ["O 1.300 0.363 0.793", "Hf -0.113 1.009 -0.864", "O 0.588 2.896 -0.920", "O -1.151 1.088 -2.597", "O -1.485 1.097 0.517", "Hf -2.228 0.113 2.140", "F -2.280 1.770 3.294", "F -4.145 0.367 1.555", "F -2.863 -1.013 3.732", "F -0.284 -0.270 2.769", "F -2.132 -1.671 1.074", "O 1.721 0.277 -2.072", "O -0.481 -1.287 -0.892", "O 3.122 -1.313 -0.387", "H 1.990 -0.307 0.581", "H 0.421 3.568 -0.245", "H -1.763 0.404 -2.900", "H -1.146 -1.546 -0.199", "H 2.322 -0.367 -1.619", "H 0.807 0.065 1.602", "H 4.082 -1.216 -0.274", "H 1.534 -0.081 -2.954", "H 2.957 -2.269 -0.406", "H -0.774 -1.678 -1.729"], "saddle 6": ["O 1.549 1.889 0.240", "Hf -0.470 1.229 -0.547", "O -1.180 3.050 -0.027", "O 0.054 1.740 -2.419", "O 0.284 -0.693 -0.431", "Hf 1.585 -1.854 0.685", "F 0.378 -3.465 0.580", "F 0.603 -1.210 2.396", "F 2.633 -2.451 -0.932", "F 2.856 -2.875 1.914", "F 2.851 -0.224 0.898", "O -0.931 0.763 1.672", "O -2.336 0.348 -1.037", "O -1.561 -1.878 -1.545", "H 2.133 1.136 0.539", "H -1.468 3.447 0.804", "H 0.436 1.131 -3.066", "H -2.107 -0.910 -1.379", "H -0.945 1.488 2.315", "H 1.559 2.558 0.942", "H -0.652 -1.499 -1.055", "H -0.380 0.032 2.059", "H -1.948 -2.558 -0.968", "H -2.942 0.808 -1.637"]}, "run_times": ["search by a learned potential (OrbMol-v2) plus a model of solvation (24 atoms): 1,065 s on 32 vCPUs (AMD EPYC).", "convergence of saddles, with the descents to their ends, by B3LYP-D4 in C-PCM water, in PySCF, 10 runs (24 atoms): 763 to 1,168 s each on 16 vCPUs (AMD EPYC, Intel Xeon).", "relaxation of the lowest candidates by B3LYP-D4 in C-PCM water, in PySCF, 8 runs (24 atoms): 179 to 700 s each on 16 vCPUs (AMD EPYC, Intel Xeon).", "search by a learned potential (OrbMol-v2) plus a model of solvation, 5 runs (12 to 24 atoms): 88 to 1,808 s each on 16 vCPUs (AMD EPYC).", "vibrations by B3LYP-D4 in C-PCM water, in PySCF, 13 runs (24 atoms): 457 to 736 s each on 32 vCPUs (AMD EPYC, Intel Xeon).", "def2-TZVPD single points in PySCF, in four functionals in SMD water, and in ωB97M-V also in C-PCM and a vacuum, 17 runs (24 atoms): 599 to 1,098 s each on 8 vCPUs (AMD EPYC, Intel Xeon).", "relaxation of the lowest candidates by B3LYP-D4 in C-PCM water, in PySCF (12 atoms): 713 s on 8 vCPUs (AMD EPYC).", "vibrations by B3LYP-D4 in C-PCM water, in PySCF (12 atoms): 223 s on 16 vCPUs (AMD EPYC).", "relaxation of the lowest candidates by B3LYP-D4 in C-PCM water, in PySCF, 7 runs (2 to 12 atoms): 12 to 189 s each on 4 vCPUs (AMD EPYC, Intel Xeon).", "vibrations by B3LYP-D4 in C-PCM water, in PySCF, 6 runs (2 to 12 atoms): 7 to 189 s each on 4 vCPUs (AMD EPYC, Intel Xeon).", "def2-TZVPD single points in PySCF, in four functionals in SMD water, and in ωB97M-V also in C-PCM and a vacuum, 6 runs (2 to 12 atoms): 11 to 436 s each on 4 vCPUs (AMD EPYC, Intel Xeon).", "search by a learned potential (OrbMol-v2) plus a model of solvation, 3 runs (2 to 9 atoms): 11 to 290 s each on 4 vCPUs (AMD EPYC)."]}